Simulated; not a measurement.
{"material": "amorphous SiO₂/largely crystalline HfO₂ with an oxide layer of 75% Pm and 25% Pb", "family": "dipole layers between amorphous silica and largely crystalline hafnia", "design": {"dopant": "Pm", "codopant": "Pb", "share": 25}, "added_cations_1e14_per_cm2": {"Pb": 1.81, "Pm": 5.44}, "method": "Learned potentials made this structure. NEP89 quenched the two films, and PET-MAD relaxed them, and then, with every mass set to 25 u, melted the middle of the stack at 5000 K, held it at 3200 K for 4.5 ps, cooled it to 1400 K in 9 ps and then to 100 K, and relaxed it. r²SCAN in our DFT code at 500 eV (PAW, Γ point, dipole correction) then relaxed it for up to 12 steps, towards 0.12 eV/Å. Atoms tagged 0 stayed where the potentials put them, and those tagged 2 moved as one body. The undoped stacks' and crystalline oxides' values were calculated beforehand in our DFT code, with the same PAW files. A threshold shift is the vacuum step of a blank, which is the same stack with a layer of HfO₂, less this stack's. The learned potential is poor for open 4f shells, so it melted La in place of Pm, and only the DFT relaxation tells the two apart. There Pm is trivalent, with its 4f electrons held in the core, so their levels are left out of the gap.", "check_against_measurements": "This method missed its check: for six elements, differences between mean shifts were 0.32 V off, where 0.25 was allowed and predicting no change gives 0.44. That supports a large change's direction, and not its size. The other quantities are unchecked. No measured shift was compared for Pb. No measured shift was compared for Pm.", "limits": "There is no silicon channel, gate metal or fixed charge, and the layer was put at the interface by hand. The potentials have no explicit long-range electrostatics. PET-MAD's energies favour large dipoles more than r²SCAN's do, so it probably exaggerates differences between layers. The slab's free faces can set its gap. The melt's height is fixed by an assumed volume for each oxide, which the added thickness mostly repeats.", "note": "This is one small glass. Its step scatters from glass to glass by 0.6 to 1.2 V, depending on the layer, so only the mean of many is a prediction. A state's shares are as our DFT code divides it among the atoms, and another division would give other shares.", "caution": "Some of these results are doubtful; see the notes after them.", "zero_of_the_shifts": "The blank only adds HfO₂ to HfO₂, which should shift nothing, yet its vacuum step lies 0.26 ± 0.05 V from that of the stack with no layer, for an unknown cause. So the zero of these shifts is unsure by about that much, and those from the blank were mostly more negative than the measured ones.", "threshold_shift_of_all_cells_V": {"mean": -0.621, "standard_error": 0.069, "cells": 128, "mean_from_the_stack_with_no_layer": -0.356}, "r2SCAN": {"vacuum_step_hafnia_less_silica_eV": 0.155, "slab_gap_eV": 3.517, "highest_filled_state_shares": {"O": 0.73, "Si": 0.01, "Hf": 0.02, "Pm": 0.02, "Pb": 0.22}, "lowest_empty_state_shares": {"O": 0.67, "Si": 0.19, "Hf": 0.01, "Pm": 0.12, "Pb": 0.02}, "threshold_shift_V": -1.799, "largest_force_left_eV_per_angstrom": 0.11, "dopants": {"Pb": {"effective_coordination_number": 4.11, "oxygen_bond_angstrom": 2.419, "share_of_its_oxygens_on_Si": 0.25, "share_of_its_oxygens_on_Hf": 0.5}, "Pm": {"effective_coordination_number": 4.46, "oxygen_bond_angstrom": 2.323, "share_of_its_oxygens_on_Si": 0.57, "share_of_its_oxygens_on_Hf": 0.43}}, "Si_O_Si_bridges": 42, "oxygens_on_one_Si": 12, "O_O_bonds": 0}, "structure_from_the_learned_potentials": {"cell_angstrom": [10.5, 10.5, 30.0], "elements": "O O O O O O Si Si Si O O O Si O Si Si Si Si O O O O O Si O O O Si O O Si O O O Si O O O Si O O Si O O O O O Si Si O Si O O O O O Si O O Si O Si O Si Si Si O O Si O O O O Hf Hf O Hf Hf O O Hf O O O Hf O O O O O O O Hf O Hf O O O O O Hf Hf O O O Hf Hf Hf O Hf O Hf O O O Hf O Hf O O O O O Hf O O O O O Hf O O Hf O Hf O O O Hf O O Hf Hf O O O Pm Pm Pb O Pm O O Pm Pm O O Pm O Pb O O O", "tags": "1100110000001101000110000111010110110110110000010000101110000101010101111222211212222121212221212122212221121111211212122121111222121111111122121111111111111111111", "positions_angstrom": [[5.814, 6.337, 13.891], [3.566, 5.2, 11.019], [2.245, 6.961, 6.25], [9.739, 0.756, 5.464], [1.009, 1.295, 11.332], [6.75, 10.346, 10.53], [4.377, 3.445, 7.032], [8.325, 4.834, 6.812], [2.793, 5.748, 7.179], [3.972, 4.904, 6.4], [1.731, 2.239, 9.102], [9.006, 8.667, 5.791], [9.177, 9.262, 13.623], [5.29, 8.521, 12.32], [6.05, 4.673, 9.04], [7.918, 0.264, 11.494], [5.438, 9.182, 6.868], [8.047, 7.608, 6.589], [8.058, 1.578, 7.235], [7.171, 1.478, 18.7], [3.548, 7.816, 10.68], [2.16, 9.079, 8.001], [0.265, 2.458, 7.04], [9.608, 6.411, 8.823], [4.755, 3.789, 8.592], [7.188, 4.05, 10.06], [1.352, 3.966, 11.167], [0.196, 10.374, 11.245], [3.973, 8.956, 6.193], [8.566, 4.186, 12.275], [6.451, 1.424, 7.112], [7.863, 1.641, 12.301], [3.005, 3.18, 12.999], [10.213, 9.863, 7.671], [8.709, 4.235, 10.649], [9.756, 3.09, 10.115], [1.187, 9.284, 5.593], [5.562, 6.071, 9.758], [3.734, 9.863, 16.62], [9.506, 5.06, 7.925], [9.218, 5.81, 10.312], [2.58, 4.47, 12.132], [5.422, 9.258, 8.511], [1.712, 4.614, 7.65], [3.032, 2.526, 6.918], [6.487, 8.022, 6.462], [5.645, 2.652, 6.4], [3.944, 6.417, 9.998], [9.346, 2.083, 6.374], [3.34, 6.514, 8.491], [2.411, 8.58, 6.465], [6.914, 4.845, 7.659], [8.822, 10.201, 14.846], [8.411, 7.38, 8.197], [0.812, 9.36, 10.173], [7.986, 9.462, 12.478], [0.823, 2.659, 10.416], [0.404, 7.352, 8.594], [8.251, 6.157, 5.875], [1.647, 2.975, 7.673], [6.047, 0.08, 6.308], [3.987, 9.165, 11.562], [5.942, 1.275, 8.645], [8.647, 2.778, 13.249], [10.173, 9.781, 6.05], [5.519, 10.494, 9.536], [8.738, 3.546, 5.89], [4.229, 10.416, 10.51], [0.667, 8.96, 8.615], [10.201, 2.511, 13.536], [0.965, 1.832, 18.628], [3.203, 0.607, 15.727], [7.68, 4.234, 18.735], [2.136, 4.435, 23.004], [9.133, 4.429, 23.01], [0.384, 0.294, 22.712], [0.389, 7.018, 24.105], [7.226, 8.107, 20.439], [5.736, 9.518, 20.816], [7.387, 5.544, 22.725], [8.936, 0.316, 19.071], [7.387, 0.295, 22.719], [5.638, 5.875, 24.536], [0.368, 3.015, 22.521], [3.885, 1.766, 24.105], [0.174, 9.749, 18.883], [2.134, 0.626, 24.522], [4.008, 4.057, 19.007], [5.632, 3.063, 24.49], [2.101, 1.695, 20.823], [2.144, 8.318, 24.468], [3.903, 8.268, 22.517], [0.38, 1.767, 24.104], [0.211, 4.166, 18.658], [3.894, 7.021, 24.105], [5.683, 2.869, 16.436], [9.14, 8.316, 24.482], [5.903, 6.726, 20.14], [2.14, 5.879, 24.528], [2.127, 3.065, 24.471], [5.639, 9.68, 23.001], [0.198, 8.281, 20.347], [9.136, 0.62, 24.53], [3.888, 0.295, 22.71], [5.644, 8.317, 24.48], [7.385, 3.024, 20.294], [5.685, 0.217, 19.209], [5.638, 4.43, 23.013], [1.915, 9.369, 20.803], [3.91, 2.663, 20.493], [9.44, 4.279, 16.245], [2.277, 7.229, 17.371], [5.63, 0.62, 24.528], [9.086, 9.529, 20.859], [0.761, 7.326, 15.945], [7.383, 1.767, 24.112], [9.215, 1.853, 20.29], [9.135, 9.68, 23.003], [5.7, 1.725, 20.627], [9.142, 5.873, 24.534], [3.893, 3.016, 22.524], [2.258, 4.325, 20.898], [3.891, 5.542, 22.72], [2.002, 0.232, 19.336], [7.416, 9.421, 18.835], [5.58, 4.21, 20.949], [9.203, 4.282, 20.863], [9.126, 3.064, 24.488], [7.381, 3.013, 22.527], [2.137, 9.684, 22.997], [9.089, 7.671, 13.87], [0.385, 5.541, 22.719], [4.209, 5.714, 20.246], [2.137, 5.673, 13.134], [0.528, 3.054, 20.392], [8.425, 6.576, 17.505], [8.996, 7.008, 20.362], [9.225, 1.178, 17.186], [10.407, 2.783, 17.11], [3.383, 6.838, 18.946], [0.383, 8.266, 22.519], [7.391, 7.02, 24.112], [9.233, 5.545, 18.977], [7.393, 8.265, 22.522], [9.267, 0.248, 10.611], [0.04, 9.837, 12.783], [0.65, 5.269, 14.956], [7.133, 7.046, 12.446], [9.45, 8.36, 16.703], [2.681, 5.542, 16.33], [7.106, 1.176, 16.013], [0.614, 7.051, 18.763], [3.639, 8.344, 15.966], [3.576, 3.199, 16.9], [3.792, 7.3, 13.929], [5.245, 10.206, 17.168], [1.386, 2.905, 15.809], [1.826, 1.36, 13.857], [3.826, 1.18, 18.944], [7.157, 4.816, 16.256], [2.697, 9.469, 17.857], [7.715, 2.912, 14.538], [2.938, 9.534, 12.712]]}, "structure_after_r2SCAN": {"cell_angstrom": [10.5, 10.5, 30.0], "elements": "O O O O O O Si Si Si O O O Si O Si Si Si Si O O O O O Si O O O Si O O Si O O O Si O O O Si O O Si O O O O O Si Si O Si O O O O O Si O O Si O Si O Si Si Si O O Si O O O O Hf Hf O Hf Hf O O Hf O O O Hf O O O O O O O Hf O Hf O O O O O Hf Hf O O O Hf Hf Hf O Hf O Hf O O O Hf O Hf O O O O O Hf O O O O O Hf O O Hf O Hf O O O Hf O O Hf Hf O O O Pm Pm Pb O Pm O O Pm Pm O O Pm O Pb O O O", "tags": "1100110000001101000110000111010110110110110000010000101110000101010101111222211212222121212221212122212221121111211212122121111222121111111122121111111111111111111", "positions_angstrom": [[5.906, 6.345, 13.927], [3.648, 5.153, 10.92], [2.245, 6.961, 6.25], [9.739, 0.756, 5.464], [1.084, 1.306, 11.328], [6.778, 10.416, 10.512], [4.377, 3.445, 7.032], [8.325, 4.834, 6.812], [2.793, 5.748, 7.179], [3.972, 4.904, 6.4], [1.731, 2.239, 9.102], [9.006, 8.667, 5.791], [9.16, 9.312, 13.576], [5.356, 8.466, 12.265], [6.05, 4.673, 9.04], [7.96, 0.313, 11.464], [5.438, 9.182, 6.868], [8.047, 7.608, 6.589], [8.058, 1.578, 7.235], [7.402, 1.698, 18.484], [3.565, 7.8, 10.671], [2.16, 9.079, 8.001], [0.265, 2.458, 7.04], [9.608, 6.411, 8.823], [4.755, 3.789, 8.592], [7.201, 4.052, 10.054], [1.386, 4.003, 11.145], [0.227, 10.41, 11.247], [3.973, 8.956, 6.193], [8.635, 4.196, 12.262], [6.451, 1.424, 7.112], [7.922, 1.667, 12.312], [3.136, 3.151, 12.844], [10.213, 9.863, 7.671], [8.724, 4.244, 10.643], [9.786, 3.113, 10.103], [1.187, 9.284, 5.593], [5.601, 6.102, 9.703], [3.956, 10.073, 16.405], [9.506, 5.06, 7.925], [9.202, 5.832, 10.309], [2.678, 4.467, 12.054], [5.422, 9.258, 8.511], [1.712, 4.614, 7.65], [3.032, 2.526, 6.918], [6.487, 8.022, 6.462], [5.645, 2.652, 6.4], [3.988, 6.424, 9.974], [9.346, 2.083, 6.374], [3.34, 6.514, 8.491], [2.411, 8.58, 6.465], [6.914, 4.845, 7.659], [8.697, 10.26, 14.754], [8.411, 7.38, 8.197], [0.806, 9.369, 10.169], [8.029, 9.456, 12.373], [0.849, 2.678, 10.431], [0.404, 7.352, 8.594], [8.251, 6.157, 5.875], [1.647, 2.975, 7.673], [6.047, 0.08, 6.308], [4.028, 9.128, 11.568], [5.942, 1.275, 8.645], [8.78, 2.794, 13.224], [10.173, 9.781, 6.05], [5.527, 10.496, 9.544], [8.738, 3.546, 5.89], [4.25, 10.393, 10.525], [0.667, 8.96, 8.615], [10.33, 2.469, 13.427], [1.161, 2.056, 18.405], [3.348, 0.801, 15.541], [7.952, 4.415, 18.495], [2.389, 4.676, 22.761], [9.386, 4.67, 22.767], [0.637, 0.535, 22.469], [0.642, 7.26, 23.862], [7.476, 8.333, 20.187], [5.994, 9.75, 20.581], [7.64, 5.785, 22.482], [9.187, 0.555, 18.863], [7.64, 0.536, 22.476], [5.892, 6.116, 24.293], [0.622, 3.256, 22.278], [4.138, 2.007, 23.862], [0.418, 9.982, 18.642], [2.387, 0.867, 24.279], [4.236, 4.304, 18.75], [5.886, 3.304, 24.246], [2.339, 1.933, 20.585], [2.397, 8.56, 24.225], [4.156, 8.509, 22.274], [0.633, 2.008, 23.861], [0.471, 4.403, 18.429], [4.147, 7.262, 23.862], [5.822, 3.042, 16.262], [9.393, 8.557, 24.239], [6.13, 6.982, 19.879], [2.393, 6.12, 24.285], [2.381, 3.306, 24.228], [5.892, 9.921, 22.758], [0.44, 8.523, 20.122], [9.389, 0.862, 24.287], [4.142, 0.536, 22.467], [5.897, 8.558, 24.237], [7.614, 3.246, 20.063], [5.906, 0.45, 18.999], [5.892, 4.671, 22.77], [2.157, 9.615, 20.563], [4.139, 2.91, 20.25], [9.708, 4.577, 16.057], [2.514, 7.471, 17.177], [5.884, 0.861, 24.285], [9.339, 9.778, 20.614], [1.015, 7.536, 15.746], [7.636, 2.008, 23.869], [9.45, 2.096, 20.074], [9.388, 9.921, 22.76], [5.92, 1.955, 20.396], [9.395, 6.114, 24.291], [4.146, 3.257, 22.281], [2.514, 4.562, 20.656], [4.144, 5.784, 22.477], [2.228, 0.474, 19.104], [7.662, 9.67, 18.593], [5.831, 4.449, 20.692], [9.453, 4.532, 20.623], [9.38, 3.305, 24.245], [7.634, 3.254, 22.284], [2.39, 9.925, 22.754], [9.08, 7.718, 13.829], [0.639, 5.782, 22.476], [4.45, 5.945, 20.026], [2.327, 5.687, 13.065], [0.771, 3.29, 20.159], [8.547, 6.828, 17.419], [9.248, 7.251, 20.176], [9.437, 1.419, 16.955], [10.607, 3.024, 16.892], [3.522, 7.077, 18.807], [0.636, 8.507, 22.276], [7.645, 7.261, 23.868], [9.484, 5.776, 18.793], [7.646, 8.506, 22.279], [9.314, 0.315, 10.584], [0.045, 9.869, 12.775], [0.941, 5.482, 14.913], [7.206, 7.117, 12.499], [9.632, 8.517, 16.577], [2.961, 5.78, 16.114], [7.296, 1.335, 15.976], [0.802, 7.28, 18.522], [3.891, 8.548, 15.771], [3.775, 3.376, 16.742], [3.924, 7.298, 13.913], [5.465, 10.434, 16.937], [1.615, 3.13, 15.605], [1.952, 1.508, 13.784], [4.049, 1.447, 18.684], [7.309, 4.982, 16.12], [2.95, 9.67, 17.662], [7.935, 2.981, 14.555], [3.006, 9.475, 12.739]]}, "notes_on_the_results": {"known_limit": "Where our DFT code holds a lanthanide's 4f shell in the core, it uses pslibrary's PAW files with an added f projector. That projector was set by agreement with VASP, so a repeat in VASP isn't wholly independent. "}, "run_times": ["melt and quench of 2 cells with the learned potential PET-MAD, 64 runs (163 atoms): 2,333 to 4,987 s each on 4 vCPUs (AMD EPYC, Intel Xeon).", "r²SCAN relaxation in our DFT code, 128 runs (163 atoms): 156 to 1,598 s each on 16 vCPUs (AMD EPYC, Intel Xeon).", "HSE06 single point in our DFT code, 4 runs (163 atoms): 1,265 to 1,348 s each on 16 vCPUs (AMD EPYC, Intel Xeon)."]}